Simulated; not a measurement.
{"formula": "Y2Pd3PtGa4", "space_group": "P-4m2", "property": "orbital make-up of the electronic states", "method": {"name": "r²SCAN, with Löwdin's projections of the states", "program": "our DFT code", "known_error": "In our tests on 61 crystals, our DFT code and VASP agreed within 0.05 eV on a centre and 1 point on a share nine times in ten, but another choice of orbitals often changes a share by 10 to 60% of itself, and typically moves a centre by 0.1 eV, or by 0.3 for an early metal's d and 0.7 for a metal's p."}, "notes": ["Our DFT code projects the states on free atoms' orbitals, made orthogonal by Löwdin's method, and our own script averages over energy, so counts and shares are approximate.", "A shell's centre is the mean energy of the middle 80% of its filled states, over all its element's atoms, and its marks are the means around their 10% and 90% points. Its count includes its share of the bonds, so a formally empty shell has one too.", "Energies are from the Fermi level, and states are counted down to −12 eV, or −17 for Y 4d, Ga 4s and Ga 4p. A shell may have gaps between its marks, so its centre is a mean and needn't be a level. Weight in a distant band can pull a mark far out, and the centre too.", "Densities of states are of both spins, and are converged to about 5%, except beside narrow peaks and in dips. Those at the Fermi level are averaged over about 0.1 eV, so beside a steep edge they take in its tail.", "The rest of the states lies in shells that aren't named, such as most elements' outer s, or in no orbital, as between the atoms. Most metals' empty p shells aren't projected on, so their neighbours' counts and shares take in part of that weight.", "The d shell of Y is wide enough to take in part of the neighbours' states, so its weight in the filled states and at the Fermi level can be too high.", "These states are calculated without spin–orbit coupling, which would split Pt 5d."], "structure": {"cell": {"a": 4.124, "c": 10.717}, "sites": [["Y", "2g", 0, 0.5, 0.2549], ["Pd", "1a", 0, 0, 0], ["Pd", "2g", 0, 0.5, 0.6384], ["Pt", "1b", 0.5, 0.5, 0], ["Ga", "1c", 0.5, 0.5, 0.5], ["Ga", "1d", 0, 0, 0.5], ["Ga", "2g", 0, 0.5, 0.8662]], "relaxed_in": "r²SCAN", "starting_structure": "a calculated one from the Alexandria database"}, "values": {"filled_shells": {"Y 4d": {"electrons_per_atom": 1.9, "centre_eV": -2.49, "lower_mark_eV": -6.7, "upper_mark_eV": -0.2}, "Pd 4d": {"electrons_per_atom": 9.2, "centre_eV": -3.65, "lower_mark_eV": -5.1, "upper_mark_eV": -2.2}, "Pt 5d": {"electrons_per_atom": 8.9, "centre_eV": -3.7, "lower_mark_eV": -5.4, "upper_mark_eV": -2.2}, "Ga 4s": {"electrons_per_atom": 1.1, "centre_eV": -6.87, "lower_mark_eV": -9.0, "upper_mark_eV": -1.7}, "Ga 4p": {"electrons_per_atom": 2.3, "centre_eV": -3.13, "lower_mark_eV": -6.5, "upper_mark_eV": -0.4}}, "states_at_the_fermi_level_per_eV_per_atom": 0.58, "mean_states_per_eV_per_atom_in_ranges_from_the_fermi_level": {"−1.5 to 0 eV": 0.45, "−0.3 to 0 eV": 0.57, "0 to 0.3 eV": 0.5, "0 to 1.5 eV": 0.45}, "shares_at_the_fermi_level_percent": {"Ga 4p": 41, "Y 4d": 30, "Pd 4d": 14, "Pt 5d": 5, "Ga 4s": 3, "the rest": 7}, "states_at_the_fermi_level_per_eV_per_atom_of_its_element": {"Y 4d": 0.87, "Pd 4d": 0.28, "Pt 5d": 0.3, "Ga 4s": 0.041, "Ga 4p": 0.58}}, "ground_state": {"method": "r²SCAN", "program": "our DFT code", "energy_above_hull_meV_per_atom": 42, "magnetic_order": "none"}, "notes_on_the_results": {"notes": ["Within 1.5 eV of the Fermi level the density of states, per eV and atom and averaged over about 0.1 eV, is highest (0.60) at −0.05 eV. Within 1.5 eV of the Fermi level it is lowest (0.32) at +1.35 eV."]}, "run_times": {"this_property": ["Our DFT code, r²SCAN single point with density of states (10 atoms, 324 k-points, 1,536-point k-mesh for the density of states): 30 s on 16 vCPUs (AMD EPYC)."]}}